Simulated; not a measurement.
{"material": "amorphous SiO₂/largely crystalline HfO₂ with an oxide layer of 50% Ce and 50% Sc", "family": "dipole layers between amorphous silica and largely crystalline hafnia", "design": {"dopant": "Sc", "codopant": "Ce", "share": 50}, "added_cations_1e14_per_cm2": {"Ce": 3.63, "Sc": 3.63}, "method": "Learned potentials made this structure. NEP89 quenched the two films, and PET-MAD relaxed them, and then, with every mass set to 25 u, melted the middle of the stack at 5000 K, held it at 3200 K for 4.5 ps, cooled it to 1400 K in 9 ps and then to 100 K, and relaxed it. r²SCAN at 500 eV (PAW, Γ point, dipole correction) then relaxed it for up to 12 steps, towards 0.12 eV/Å. Atoms tagged 0 stayed where the potentials put them, and those tagged 2 moved as one body. The undoped stacks' and crystalline oxides' values were calculated beforehand in the DFT code, with the same PAW files. A threshold shift is the vacuum step of a blank, which is the same stack with a layer of HfO₂, less this stack's.", "check_against_measurements": "This method missed its check: for six elements, differences between mean shifts were 0.32 V off, where 0.25 was allowed and predicting no change gives 0.44. That supports a large change's direction, and not its size. The other quantities are unchecked. No measured shift was compared for Ce. Measured with Sc alone, in other stacks: −0.05 V for a whole film of its oxide, with fixed charge taken out (Adachi et al., ECS Transactions 11(4), 157, 2007).", "limits": "There is no silicon channel, gate metal or fixed charge, and the layer was put at the interface by hand. The potentials have no explicit long-range electrostatics. PET-MAD's energies favour large dipoles more than r²SCAN's do, so it probably exaggerates differences between layers. The slab's free faces can set its gap. The melt's height is fixed by an assumed volume for each oxide, which the added thickness mostly repeats.", "note": "This is one small glass. Its step scatters from glass to glass by 0.6 to 1.2 V, depending on the layer, so only the mean of many is a prediction. A state's shares are as the DFT code divides it among the atoms, and another division would give other shares.", "zero_of_the_shifts": "The blank only adds HfO₂ to HfO₂, which should shift nothing, yet its vacuum step lies 0.26 ± 0.05 V from that of the stack with no layer, for an unknown cause. So the zero of these shifts is unsure by about that much, and those from the blank were mostly more negative than the measured ones.", "threshold_shift_of_all_cells_V": {"mean": -0.417, "standard_error": 0.062, "cells": 126, "mean_from_the_stack_with_no_layer": -0.152}, "r2SCAN": {"vacuum_step_hafnia_less_silica_eV": -1.69, "slab_gap_eV": 1.135, "highest_filled_state_shares": {"O": 0.94, "Si": 0.0, "Hf": 0.03, "Sc": 0.02, "Ce": 0.0}, "lowest_empty_state_shares": {"O": 0.03, "Si": 0.0, "Hf": 0.0, "Sc": 0.0, "Ce": 0.96}, "threshold_shift_V": 0.6, "largest_force_left_eV_per_angstrom": 0.09, "dopants": {"Ce": {"effective_coordination_number": 4.39, "oxygen_bond_angstrom": 2.189, "share_of_its_oxygens_on_Si": 0.59, "share_of_its_oxygens_on_Hf": 0.35}, "Sc": {"effective_coordination_number": 4.98, "oxygen_bond_angstrom": 2.087, "share_of_its_oxygens_on_Si": 0.5, "share_of_its_oxygens_on_Hf": 0.44}}, "Si_O_Si_bridges": 39, "oxygens_on_one_Si": 18, "O_O_bonds": 0}, "structure_from_the_learned_potentials": {"cell_angstrom": [10.5, 10.5, 29.0], "elements": "O O O Si O O Si Si O O O O O O Si O O Si Si O O O Si O O Si Si Si Si O O O Si Si O O O O O O O O O Si O Si O O O O O O Si Si Si O Si O Si O Si O O Si O Si Si O O O O O O O Hf Hf O O O Hf O O O Hf O Hf Hf O O O O Hf O Hf O O Hf O Hf O Hf O O Hf O Hf O O O O O O Hf O O O O Hf Hf Hf O O O O O Hf O Hf O O O Hf Hf Hf O O Hf O Hf O O O O O O O Sc Sc O Ce Ce O O O O O O Sc Sc O O O O Ce Ce O", "tags": "0101010001001100011110011111000000101000011100110011001110000000111100112121111221111222211111112111122221221222211122112221111212112112212211211111111111111111111111", "positions_angstrom": [[1.491, 1.993, 8.704], [1.654, 4.616, 9.809], [9.067, 2.102, 5.198], [5.456, 7.892, 11.715], [9.126, 8.83, 7.356], [6.962, 7.292, 11.464], [10.117, 4.784, 8.08], [3.852, 3.66, 6.367], [1.049, 8.034, 7.423], [4.838, 8.383, 10.291], [8.272, 7.332, 5.355], [5.706, 0.946, 7.925], [7.322, 2.555, 9.043], [0.58, 10.074, 8.726], [5.2, 6.271, 6.982], [8.322, 10.027, 5.16], [3.523, 3.583, 7.927], [8.673, 0.978, 11.14], [7.676, 5.867, 11.793], [7.231, 5.344, 13.28], [10.144, 1.083, 10.498], [2.605, 4.09, 5.455], [10.39, 8.672, 8.358], [2.073, 0.454, 10.872], [10.332, 8.536, 16.608], [4.863, 2.01, 13.722], [4.598, 0.586, 16.12], [8.096, 3.558, 10.049], [1.323, 4.971, 5.829], [8.034, 4.657, 5.552], [4.728, 7.453, 5.976], [4.507, 6.543, 8.429], [7.152, 0.854, 8.676], [3.943, 8.838, 6.272], [2.461, 7.458, 9.855], [4.949, 4.838, 6.277], [9.506, 4.399, 9.574], [9.481, 3.463, 7.376], [6.614, 1.457, 5.479], [8.233, 0.871, 7.457], [0.058, 4.29, 5.09], [7.622, 0.188, 10.068], [1.642, 1.968, 12.928], [3.822, 7.853, 9.11], [1.112, 4.947, 7.457], [1.286, 8.006, 5.81], [8.319, 2.551, 11.326], [3.143, 2.783, 10.564], [4.82, 10.1, 5.845], [6.773, 6.34, 7.243], [7.24, 4.816, 10.625], [10.125, 7.738, 9.641], [9.26, 3.594, 5.759], [5.319, 1.043, 6.335], [2.45, 3.32, 9.181], [4.558, 6.841, 12.584], [2.747, 1.725, 11.737], [9.29, 6.03, 7.44], [9.034, 8.709, 5.731], [0.013, 8.662, 5.082], [8.076, 6.075, 6.359], [2.578, 8.879, 5.421], [1.52, 6.485, 5.332], [8.101, 0.973, 5.834], [5.553, 9.076, 12.85], [0.981, 0.785, 9.66], [9.313, 7.793, 15.517], [1.21, 8.143, 12.298], [3.565, 8.89, 7.851], [4.25, 2.17, 5.939], [4.194, 1.378, 12.376], [2.31, 8.99, 15.013], [6.963, 5.386, 23.212], [5.506, 0.813, 19.55], [4.251, 5.623, 23.312], [2.12, 5.103, 16.014], [6.412, 1.489, 13.928], [5.825, 1.434, 16.714], [8.496, 6.178, 18.326], [4.368, 1.72, 23.351], [8.275, 0.271, 23.354], [9.202, 6.2, 15.475], [6.049, 3.84, 19.869], [8.86, 7.418, 19.8], [7.898, 8.495, 16.023], [7.033, 7.313, 22.525], [1.469, 3.579, 21.742], [5.33, 7.336, 23.745], [0.049, 3.503, 23.331], [8.3, 0.495, 15.549], [0.845, 4.634, 14.446], [8.748, 10.029, 17.312], [8.53, 3.406, 19.227], [1.513, 9.842, 16.633], [8.386, 1.3, 20.986], [9.241, 3.056, 13.937], [9.626, 9.094, 23.147], [4.329, 3.254, 18.2], [2.448, 2.513, 18.409], [0.285, 7.426, 19.96], [9.65, 1.764, 19.34], [8.092, 8.071, 23.918], [8.378, 6.196, 21.381], [9.241, 5.123, 22.905], [5.758, 1.97, 21.918], [4.26, 5.004, 19.451], [2.782, 2.13, 22.269], [4.961, 5.41, 21.497], [3.33, 0.509, 17.245], [2.397, 5.036, 22.748], [3.046, 0.012, 23.511], [8.55, 9.027, 21.436], [6.453, 3.892, 21.763], [7.357, 3.712, 16.926], [3.378, 9.524, 21.155], [7.965, 8.81, 18.687], [10.324, 6.783, 23.391], [4.241, 8.95, 22.981], [0.595, 2.599, 14.763], [4.0, 10.089, 19.264], [4.698, 3.67, 23.826], [5.559, 0.031, 23.471], [8.086, 3.31, 22.81], [8.007, 1.103, 18.268], [2.614, 3.748, 20.044], [9.302, 4.405, 17.678], [0.657, 5.688, 17.347], [9.452, 1.815, 22.688], [9.319, 5.925, 11.995], [0.273, 0.365, 23.299], [5.694, 6.312, 19.021], [6.382, 2.448, 18.402], [6.895, 0.13, 21.845], [1.751, 6.91, 18.648], [0.674, 0.572, 15.187], [2.944, 7.363, 23.207], [1.755, 0.234, 21.778], [3.319, 6.135, 14.85], [1.361, 6.841, 22.0], [5.866, 8.784, 21.578], [0.361, 1.805, 21.143], [0.159, 5.118, 21.383], [0.903, 8.81, 22.114], [2.718, 6.447, 20.305], [0.482, 3.111, 18.629], [9.735, 2.956, 16.307], [4.115, 8.085, 14.496], [9.377, 5.042, 13.85], [3.213, 5.723, 17.757], [0.894, 6.454, 10.781], [0.71, 9.784, 13.22], [5.008, 8.823, 18.152], [2.357, 0.894, 19.676], [2.046, 3.118, 16.332], [9.506, 8.53, 14.087], [3.914, 1.386, 14.897], [8.782, 0.105, 12.484], [7.866, 2.454, 15.408], [5.213, 5.486, 13.973], [2.272, 8.746, 18.177], [10.496, 0.28, 18.031], [5.643, 6.966, 15.319], [4.814, 3.6, 13.832], [7.249, 9.865, 14.037], [6.267, 7.389, 17.419], [5.143, 9.669, 15.507]]}, "structure_after_r2SCAN": {"cell_angstrom": [10.5, 10.5, 29.0], "elements": "O O O Si O O Si Si O O O O O O Si O O Si Si O O O Si O O Si Si Si Si O O O Si Si O O O O O O O O O Si O Si O O O O O O Si Si Si O Si O Si O Si O O Si O Si Si O O O O O O O Hf Hf O O O Hf O O O Hf O Hf Hf O O O O Hf O Hf O O Hf O Hf O Hf O O Hf O Hf O O O O O O Hf O O O O Hf Hf Hf O O O O O Hf O Hf O O O Hf Hf Hf O O Hf O Hf O O O O O O O Sc Sc O Ce Ce O O O O O O Sc Sc O O O O Ce Ce O", "tags": "0101010001001100011110011111000000101000011100110011001110000000111100112121111221111222211111112111122221221222211122112221111212112112212211211111111111111111111111", "positions_angstrom": [[1.491, 1.993, 8.704], [1.684, 4.606, 9.796], [9.067, 2.102, 5.198], [5.532, 7.872, 11.596], [9.126, 8.83, 7.356], [7.071, 7.336, 11.403], [10.117, 4.784, 8.08], [3.852, 3.66, 6.367], [1.049, 8.034, 7.423], [4.923, 8.413, 10.197], [8.272, 7.332, 5.355], [5.706, 0.946, 7.925], [7.32, 2.553, 9.027], [0.544, 10.088, 8.714], [5.2, 6.271, 6.982], [8.322, 10.027, 5.16], [3.523, 3.583, 7.927], [8.698, 0.989, 11.121], [7.746, 5.881, 11.701], [7.304, 5.331, 13.173], [10.178, 1.121, 10.509], [2.605, 4.09, 5.455], [10.39, 8.672, 8.358], [2.106, 0.406, 10.798], [10.463, 8.452, 16.4], [4.974, 1.914, 13.542], [4.733, 0.509, 15.939], [8.11, 3.554, 10.018], [1.323, 4.971, 5.829], [8.034, 4.657, 5.552], [4.728, 7.453, 5.976], [4.507, 6.543, 8.429], [7.152, 0.854, 8.676], [3.943, 8.838, 6.272], [2.501, 7.485, 9.856], [4.949, 4.838, 6.277], [9.54, 4.376, 9.573], [9.481, 3.463, 7.376], [6.614, 1.457, 5.479], [8.233, 0.871, 7.457], [0.058, 4.29, 5.09], [7.648, 0.189, 10.06], [1.738, 1.907, 12.854], [3.848, 7.864, 9.089], [1.112, 4.947, 7.457], [1.286, 8.006, 5.81], [8.315, 2.556, 11.306], [3.179, 2.768, 10.526], [4.82, 10.1, 5.845], [6.773, 6.34, 7.243], [7.264, 4.844, 10.544], [10.156, 7.737, 9.648], [9.26, 3.594, 5.759], [5.319, 1.043, 6.335], [2.46, 3.308, 9.162], [4.641, 6.769, 12.394], [2.816, 1.66, 11.649], [9.29, 6.03, 7.44], [9.034, 8.709, 5.731], [0.013, 8.662, 5.082], [8.076, 6.075, 6.359], [2.578, 8.879, 5.421], [1.52, 6.485, 5.332], [8.101, 0.973, 5.834], [5.559, 9.041, 12.74], [0.98, 0.784, 9.641], [9.423, 7.697, 15.352], [1.38, 8.074, 12.298], [3.565, 8.89, 7.851], [4.25, 2.17, 5.939], [4.281, 1.27, 12.214], [2.407, 8.962, 14.851], [7.125, 5.272, 23.018], [5.658, 0.704, 19.348], [4.413, 5.509, 23.118], [2.225, 5.012, 15.839], [6.511, 1.368, 13.745], [5.974, 1.363, 16.501], [8.621, 6.091, 18.164], [4.529, 1.606, 23.158], [8.437, 0.157, 23.16], [9.278, 6.106, 15.362], [6.175, 3.716, 19.685], [9.006, 7.333, 19.627], [8.014, 8.408, 15.844], [7.194, 7.199, 22.332], [1.631, 3.465, 21.549], [5.491, 7.222, 23.551], [0.21, 3.389, 23.138], [8.404, 0.383, 15.37], [0.9, 4.564, 14.299], [8.881, 9.944, 17.135], [8.671, 3.319, 19.064], [1.641, 9.766, 16.515], [8.542, 1.184, 20.788], [9.305, 2.974, 13.82], [9.787, 8.979, 22.954], [4.47, 3.146, 17.994], [2.588, 2.416, 18.232], [0.425, 7.316, 19.753], [9.798, 1.683, 19.152], [8.253, 7.957, 23.725], [8.54, 6.082, 21.187], [9.403, 5.008, 22.712], [5.92, 1.855, 21.725], [4.401, 4.892, 19.267], [2.943, 2.015, 22.076], [5.123, 5.296, 21.304], [3.478, 0.41, 17.062], [2.559, 4.921, 22.555], [3.208, -0.102, 23.318], [8.712, 8.912, 21.243], [6.615, 3.777, 21.57], [7.474, 3.649, 16.755], [3.536, 9.41, 20.958], [8.107, 8.716, 18.492], [10.486, 6.668, 23.198], [4.402, 8.835, 22.788], [0.673, 2.53, 14.648], [4.154, 9.977, 19.076], [4.86, 3.556, 23.633], [5.721, -0.084, 23.278], [8.248, 3.196, 22.616], [8.154, 1.031, 18.06], [2.778, 3.636, 19.857], [9.414, 4.326, 17.509], [0.776, 5.601, 17.162], [9.614, 1.7, 22.495], [9.384, 5.912, 11.904], [0.435, 0.251, 23.105], [5.828, 6.189, 18.808], [6.502, 2.347, 18.222], [7.057, 0.016, 21.652], [1.895, 6.796, 18.462], [0.739, 0.476, 15.023], [3.106, 7.249, 23.014], [1.916, 0.119, 21.584], [3.398, 6.066, 14.656], [1.522, 6.726, 21.806], [6.027, 8.67, 21.385], [0.517, 1.7, 20.947], [0.318, 5.003, 21.185], [1.064, 8.695, 21.921], [2.867, 6.329, 20.107], [0.635, 3.029, 18.463], [9.828, 2.808, 16.193], [4.187, 8.015, 14.317], [9.428, 4.951, 13.729], [3.334, 5.592, 17.558], [0.958, 6.449, 10.776], [0.793, 9.731, 13.153], [5.151, 8.708, 17.972], [2.51, 0.784, 19.473], [2.153, 3.027, 16.141], [9.598, 8.396, 13.899], [4.03, 1.31, 14.73], [8.841, 0.071, 12.434], [7.942, 2.343, 15.268], [5.271, 5.41, 13.787], [2.415, 8.628, 17.979], [10.643, 0.173, 17.849], [5.73, 6.915, 15.101], [4.935, 3.503, 13.637], [7.312, 9.74, 13.912], [6.414, 7.269, 17.214], [5.268, 9.589, 15.341]]}, "run_times": ["melt and quench of 2 cells with the learned potential PET-MAD, 64 runs (166 atoms): 2,159 to 4,455 s each on 4 vCPUs (AMD EPYC, Intel Xeon).", "r²SCAN relaxation, 127 runs (166 atoms): 387 to 5,953 s each on 16 vCPUs (AMD EPYC, Intel Xeon).", "HSE06 single point, 4 runs (166 atoms): 468 to 1,099 s each on 16 vCPUs (AMD EPYC, Intel Xeon)."]}